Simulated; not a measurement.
{"formula": "Sb2S3", "space_group": "Pnma", "property": "a dopant's or impurity's charge states, levels and formation energy", "of": {"defect": "Mn on Sb's site", "site": ["Sb", "4c", 0.3524, 0.25, 0.9652]}, "series": ["Guests on Sb's site in Sb2S3 (Pnma)", "Mn on Sb's site in different crystals"], "results": {"r²SCAN+rVV10": {"method": {"name": "r²SCAN+rVV10 supercell at one k-point, searched from several starting structures in PBEsol, corrected for its size, and set against HSE06's band edges", "program": "VASP 6.6.1 for the supercells and the alignment of the band edges, and our DFT code for the host's permittivities, gap in HSE06 and competing phases, with our own scripts for the search, the relaxations and the size correction", "known_error": "As it's run here, against 45 measured levels of 3d metals on a site (19 in Si or Ge), this method was 0.21 eV off on average, or 17% of the gap (101% at worst), and mostly too high, where guessing mid-gap is 24% off. Any that it didn't find in the gap (8) count as at its edge. That missed our pass mark, since it often mistook the change from one guest to another. As it's run here, 30 levels of 3d metals were 0.19 eV from measured ones on average, or 22% of their mean depth, and mostly too high. Any that it didn't find in the gap (1) count as at its edge. The tests of the method as it's run here weren't blind: the calculation, and our rules for which values count, were refined after results on those cases had been seen, though nothing was fitted to them. With earlier builds and no larger supercell, a blind test passed our mark on 28 levels of Ti to Cu, nearly all in tetrahedral semiconductors, whose depths were 0.18 eV from measured ones on average (21% of the mean depth), though both in gaps of over 3.5 eV were 0.8 eV too high. Formation energies were checked only for 8 interstitial 3d metals in Si, and were 0.43 eV (16%) from measured ones on average, and mostly too low.", "formation_energies": "They are VASP's, and aren't shifted to our DFT code's, since no repeat in that code gave one. Only one of the host's elements is set by our DFT code's formation energy of the host. VASP's PAW files here are lighter, and on 247 binary compounds such files' formation energies differed from our DFT code's by 2% on average, but by up to 0.6 eV an ion in oxides."}, "values": {"stable_charges": null, "transition_levels": null, "formation_energy_with_fermi_level_at_valence_band_top_eV": null, "formation_energy_with_fermi_level_in_mid_gap_eV": null}}, "HSE06": {"method": {"name": "HSE06 supercell at one k-point, with the atoms relaxed from where r²SCAN+rVV10 left them after a search in PBEsol, and corrected for its size", "program": "Our DFT code, after the semilocal runs in VASP 6.6.1, with our own scripts for the search, the relaxations and the size correction", "known_error": "As it's run here, against 45 measured levels of 3d metals on a site (19 in Si or Ge), this method was 0.18 eV off on average, or 16% of the gap (101% at worst), where guessing mid-gap is 24% off. Any that it didn't find in the gap (7) count as at its edge. That missed our pass mark, since it often mistook the change from one guest to another. As it's run here, 30 levels of 3d metals were 0.18 eV from measured ones on average, or 21% of their mean depth. Any that it didn't find in the gap (5) count as at its edge. The tests of the method as it's run here weren't blind: the calculation, and our rules for which values count, were refined after results on those cases had been seen, though nothing was fitted to them."}, "values": {"stable_charges": null, "transition_levels": null}}, "DD-RSH-CAM": {"method": {"name": "DD-RSH-CAM supercell at one k-point, with the atoms relaxed from where r²SCAN+rVV10 left them after a search in PBEsol, and also from where the other hybrid did, and corrected for its size", "program": "Our DFT code, after the semilocal runs in VASP 6.6.1, with our own scripts for the search, the relaxations and the size correction", "known_error": "As it's run here, against 42 measured levels of 3d metals on a site (19 in Si or Ge), this method was 0.23 eV off on average, or 19% of the gap (89% at worst), where guessing mid-gap is 24% off. Any that it didn't find in the gap (7) count as at its edge. That missed our pass mark, since it often mistook the change from one guest to another. It gave no value for 3 more. As it's run here, 27 levels of 3d metals were 0.44 eV from measured ones on average, or 51% of their mean depth. We count that as a miss. Any that it didn't find in the gap (7) count as at its edge. It gave no value for 3 more, which may be the harder ones. The tests of the method as it's run here weren't blind: the calculation, and our rules for which values count, were refined after results on those cases had been seen, though nothing was fitted to them."}, "values": {"stable_charges": null, "transition_levels": null}}}, "explaining_quantities": {"about": "These are for the first supercell, and the charges that came out stable, except those whose energy is only an estimate. Each functional relaxes from the last one's structure, and stops once it's predicted to gain under 8 meV more (16 in r²SCAN, after its first step), so distances may be a few hundredths of an Å off its own minimum, or still the last one's. One k-point can split bonds that should be equal, by as much as 6% for a soft centre in a narrow gap, and so a splitting of that size doesn't show a real distortion. A guest's move off its site may be false too. Orbitals are Kohn–Sham ones at the supercell's one k-point, which misses the band edges, and count from that functional's own valence-band top with no correction for the cell's charge, so they aren't transition levels. The nearest atoms needn't all be bonded.", "host_band_edges_on_r²SCAN+rVV10's_structure_with_the_mean_potentials_aligned": {"r²SCAN+rVV10": {"valence_band_top_eV": 0.0, "conduction_band_bottom_eV": 1.45}, "HSE06": {"valence_band_top_eV": -0.23, "conduction_band_bottom_eV": 1.6}}, "r²SCAN+rVV10": {"moments_and_shares": "within VASP's atomic spheres", "nearest_atoms_of_the_replaced_atom_Å": {"S": [2.47, 2.68, 2.68, 2.84, 2.84]}, "by_charge": {"+1": {"is_settled": false, "nearest_atoms_Å": {"S": [2.21, 2.35, 2.35, 2.39, 2.4]}, "guest_off_its_site_Å": 0.52, "largest_move_of_a_host_atom_Å": 0.42, "the_cell's_moment_μB": 3, "moment_on_the_guest_μB": 3.15, "highest_filled_orbital": {"eV": -0.13, "percent_on_the_guest": 1}, "lowest_empty_orbital": {"eV": 0.35, "percent_on_the_guest": 41}}, "0": {"is_settled": false, "nearest_atoms_Å": {"S": [2.41, 2.42, 2.42, 2.43, 2.44]}, "the_cell's_moment_μB": 4, "moment_on_the_guest_μB": 3.78, "highest_filled_orbital": {"eV": -0.05, "percent_on_the_guest": 24}, "lowest_empty_orbital": {"eV": 0.56, "percent_on_the_guest": 48}}, "-1": {"is_settled": false, "nearest_atoms_Å": {"S": [2.4, 2.54, 2.54, 2.59, 2.6]}, "largest_move_of_a_host_atom_Å": 0.37, "the_cell's_moment_μB": 5, "moment_on_the_guest_μB": 4.35, "highest_filled_orbital": {"eV": 0.26, "percent_on_the_guest": 44}, "lowest_empty_orbital": {"eV": 1.77, "percent_on_the_guest": 1}}, "-3": {"is_settled": false, "nearest_atoms_Å": {"S": [2.45, 2.49, 2.59, 2.66, 2.66, 2.67]}, "guest_off_its_site_Å": 0.18, "largest_move_of_a_host_atom_Å": 1.19, "the_cell's_moment_μB": 5, "moment_on_the_guest_μB": 4.36, "highest_filled_orbital": {"eV": 0.66, "percent_on_the_guest": 23}, "lowest_empty_orbital": {"eV": 1.73, "percent_on_the_guest": 0}}}}, "HSE06": {"moments_and_shares": "Hirshfeld's and Voronoi's, in our DFT code", "nearest_atoms_of_the_replaced_atom_Å": {"S": [2.44, 2.67, 2.67, 2.82, 2.83]}, "by_charge": {"0": {"is_settled": false, "nearest_atoms_Å": {"S": [2.4, 2.42, 2.42, 2.43, 2.43]}, "guest_off_its_site_Å": 0.45, "the_cell's_moment_μB": 4, "moment_on_the_guest_μB": 3.96, "highest_filled_orbital": {"eV": -0.2, "percent_on_the_guest": 1}, "lowest_empty_orbital": {"eV": 0.86, "percent_on_the_guest": 31}}, "-1": {"is_settled": false, "nearest_atoms_Å": {"S": [2.45, 2.58, 2.58, 2.62, 2.62]}, "guest_off_its_site_Å": 0.35, "largest_move_of_a_host_atom_Å": 0.36, "the_cell's_moment_μB": 5, "moment_on_the_guest_μB": 4.56, "highest_filled_orbital": {"eV": -0.1, "percent_on_the_guest": 4}, "lowest_empty_orbital": {"eV": 2.2, "percent_on_the_guest": 0}}, "-3": {"is_settled": false, "nearest_atoms_Å": {"S": [2.44, 2.54, 2.63, 2.63, 2.68, 2.71]}, "guest_off_its_site_Å": 0.07, "largest_move_of_a_host_atom_Å": 1.19, "the_cell's_moment_μB": 5, "moment_on_the_guest_μB": 4.52, "highest_filled_orbital": {"eV": 0.53, "percent_on_the_guest": 3}, "lowest_empty_orbital": {"eV": 2.15, "percent_on_the_guest": 0}}}}, "DD-RSH-CAM": {"moments_and_shares": "Hirshfeld's and Voronoi's, in our DFT code", "nearest_atoms_of_the_replaced_atom_Å": {"S": [2.44, 2.67, 2.67, 2.82, 2.83]}, "by_charge": {"+1": {"is_settled": false, "nearest_atoms_Å": {"S": [2.54, 2.57, 2.58, 2.62, 2.63]}, "guest_off_its_site_Å": 0.25, "largest_move_of_a_host_atom_Å": 0.36, "the_cell's_moment_μB": 3, "moment_on_the_guest_μB": 4.67, "highest_filled_orbital": {"eV": -0.18, "percent_on_the_guest": 0}, "lowest_empty_orbital": {"eV": 0.34, "percent_on_the_guest": 1}}, "-1": {"is_settled": false, "nearest_atoms_Å": {"S": [2.49, 2.59, 2.6, 2.63, 2.63]}, "guest_off_its_site_Å": 0.29, "largest_move_of_a_host_atom_Å": 0.33, "the_cell's_moment_μB": 5, "moment_on_the_guest_μB": 4.68, "highest_filled_orbital": {"eV": -0.14, "percent_on_the_guest": 1}, "lowest_empty_orbital": {"eV": 2.18, "percent_on_the_guest": 0}}, "-3": {"is_settled": false, "nearest_atoms_Å": {"S": [2.48, 2.55, 2.63, 2.65, 2.69, 2.71]}, "guest_off_its_site_Å": 0.1, "largest_move_of_a_host_atom_Å": 1.15, "the_cell's_moment_μB": 5, "moment_on_the_guest_μB": 4.64, "highest_filled_orbital": {"eV": 0.53, "percent_on_the_guest": 2}, "lowest_empty_orbital": {"eV": 2.13, "percent_on_the_guest": 0}}}}}, "structure": {"host": {"relaxed_in": "r²SCAN+rVV10", "relaxed_by": "our DFT code", "cell": {"a": 11.467, "b": 3.841, "c": 11.223}, "sites": [["Sb", "4c", 0.029, 0.25, 0.1735], ["Sb", "4c", 0.3524, 0.25, 0.9652], ["S", "4c", 0.0497, 0.25, 0.6223], ["S", "4c", 0.2047, 0.25, 0.3092], ["S", "4c", 0.3759, 0.25, 0.561]], "starting_structure": "a calculated one from the Materials Project"}, "defect_in_r²SCAN+rVV10": {"supercell_vectors_Å": [[0.0, 0.0, -11.223], [0.0, -11.467, 0.0], [-11.522, 0.0, 0.0]], "the_16_nearest_atoms_from_the_guest_by_charge_Å": {"+1, not settled": [["S", 0.0, 1.98, -0.97], ["S", 1.63, -0.94, -1.4], ["S", -1.65, -0.94, -1.39], ["S", -1.65, 0.57, 1.63], ["S", 1.68, 0.57, 1.61], ["Sb", -1.91, 2.97, 0.89], ["Sb", 1.91, 2.98, 0.88], ["Sb", 3.75, -0.49, 0.17], ["Sb", -3.75, -0.5, 0.17], ["Sb", 1.9, 0.95, -3.17], ["S", 1.93, -3.06, 1.24], ["Sb", -1.92, 0.95, -3.18], ["S", -1.94, -3.08, 1.25], ["S", -3.86, 1.78, -0.81], ["S", 3.88, 1.78, -0.83], ["S", -0.01, -0.18, -4.4]], "0, not settled": [["S", 1.67, -0.97, -1.44], ["S", 0.0, 2.19, -1.04], ["S", -1.7, -0.97, -1.43], ["S", -1.69, 0.63, 1.63], ["S", 1.7, 0.63, 1.63], ["Sb", -1.86, 2.98, 0.75], ["Sb", 1.87, 2.98, 0.74], ["S", 1.89, -3.0, 1.22], ["Sb", 1.88, 0.96, -3.11], ["Sb", 3.75, -0.43, 0.15], ["Sb", -3.75, -0.44, 0.14], ["Sb", -1.92, 0.96, -3.12], ["S", -1.99, -3.02, 1.23], ["S", 3.85, 1.82, -0.87], ["S", -3.86, 1.82, -0.86], ["S", -0.02, -0.12, -4.41]], "-1, not settled": [["S", -0.01, 2.19, -1.0], ["S", 1.79, -1.04, -1.47], ["S", -1.82, -1.04, -1.45], ["S", 1.77, 0.69, 1.77], ["S", -1.79, 0.69, 1.76], ["Sb", 1.86, 2.97, 0.79], ["Sb", -1.88, 2.98, 0.79], ["Sb", 1.88, 0.92, -3.05], ["Sb", -1.94, 0.91, -3.05], ["S", 1.86, -2.98, 1.26], ["Sb", 3.72, -0.42, 0.17], ["Sb", -3.75, -0.41, 0.18], ["S", -1.99, -3.0, 1.26], ["S", 3.84, 1.84, -0.84], ["S", -0.03, -0.15, -4.36], ["S", -3.87, 1.84, -0.84]], "-3, not settled": [["S", 0.96, -2.19, 0.53], ["S", -0.04, 2.27, -1.03], ["S", -1.9, -0.76, -1.59], ["S", 1.78, 1.0, 1.71], ["S", 1.86, -0.66, -1.78], ["S", -1.87, 0.91, 1.68], ["Sb", 3.67, -0.15, -0.04], ["Sb", -1.88, 3.18, 0.64], ["Sb", -3.75, -0.19, 0.09], ["S", -2.43, -2.69, 1.1], ["Sb", 1.84, 3.25, 0.71], ["Sb", -1.98, 1.25, -3.1], ["Sb", 1.88, 1.34, -3.25], ["Sb", 0.38, -3.75, 2.29], ["S", -0.01, -1.87, 4.03], ["S", -0.07, 0.22, -4.45]]}}}, "notes": {"on all the methods": ["Charges from +4 to −4 were calculated, in a supercell of 60 atoms whose images lie 11.2 Å apart. There, at one mean-value k-point, away from Γ, VASP relaxed 122 defect structures with PBEsol, and then, with r²SCAN+rVV10, the best at each charge that the defect held. A relaxation stops, often at its first step in the second functional, once it is predicted to gain under 4 meV more in the first or 8 meV in the second (16 after its first step), and that gain is counted. One that runs out of steps may have up to 50 meV left. The size correction (after Kumagai and Oba) uses a static permittivity of 11 to 126 by axis. Each of two sites of Sb had its own search through the charges. The numbers here are for the site Sb2, on which the defect costs least in PBEsol at a charge of +4.", "The levels on the other site are only for information, and are from r²SCAN+rVV10's energies, counted from HSE06's valence-band top. On Sb1 it costs 0.22 eV more in mid-gap, and has (+1/0) at 0.42 eV; (0/−1) at 0.53 eV; (−1/−3) unsettled at 1.53 eV, though that isn't settled. On Sb1 the levels aren't settled, since at a charge of −4 a rearrangement reached the far half of the cell. Started from the same rearrangement, the perfect supercell gains nothing that matters in PBEsol, so the rearrangement is the defect's own, and reaches too far for this cell. So a lower state on another site may have been missed.", "Only the nearest neighbours are listed, so longer bonds may be left out.", "An element's sites are numbered in the order in which the structure lists them.", "Every value leaves out spin–orbit coupling, which in r²SCAN+rVV10 narrows the host's gap by 0.06 eV (4%).", "The host was relaxed with its symmetry kept. On a coarser k-mesh that both codes took, VASP's gap with the supercell's PAW files differs from our DFT code's in HSE06 by −0.042 eV (−2.3%), and in DD-RSH-CAM by −0.082 eV (−4.5%). The conduction-band bottom is set by our DFT code's gap, so depths below it from VASP's cells would change by as much against VASP's own.", "DD-RSH-CAM's share of exact exchange comes from the electronic permittivity in r²SCAN, and wasn't made self-consistent. Fitted to the screening in the random-phase approximation on r²SCAN's bands, its inverse range is 1.24 Å⁻¹.", "The search can miss a lower structure. In the quickest 59 settled defects of a random sample, twelve further random starting structures at each charge that they held lowered the least energy at some Fermi level by over 0.1 eV in 8, in r²SCAN's first supercell, and by up to 1.3 eV (26% of that gap). This record's search had no such random structures.", "These energies are the first supercell's alone, at one k-point. ", "To scale any error here, 0.1 eV is 5.5% of this crystal's gap in HSE06. The tests and other runs of ours that the methods' notes cite mostly used earlier builds of the programs."], "on r²SCAN+rVV10": ["The band edges are HSE06's, by our DFT code, 1.8 eV apart, with the top placed by VASP. Aligned by the mean electrostatic potential, HSE06's valence-band top lies 0.23 eV below r²SCAN+rVV10's, and its conduction-band bottom 0.15 eV above r²SCAN+rVV10's, whose gap is 1.45 eV with the supercell's settings. Unless it is said below, a deep level stays put while those edges move, so its depth changes by that edge's shift.", "The defect's levels aren't settled, since at a charge of +4 a rearrangement reached the far half of the cell. Started from the same rearrangement, the perfect supercell gains nothing that matters in PBEsol, so the rearrangement is the defect's own, and reaches too far for this cell.", "The study goes on without counting those runs of the defect, so none of the numbers below is settled. As the Fermi level rises through the gap, the defect's charge goes from +1 to 0, then −1, then −3. (+1/0) lies 0.33 eV above the valence-band top and 1.49 eV below the conduction-band bottom. (0/−1) lies 0.60 eV above the valence-band top and 1.23 eV below the conduction-band bottom. (−1/−3) isn't settled: at a charge of −2, a further hole may well be held like the one before it, but this method can't show by how much. Whatever that state's energy, the charges −1 and −3 cross 1.45 eV above the valence-band top and 0.38 eV below the conduction-band bottom. The charge of −1 may not be stable at all, since the state at a charge of −2 may lie lower.", "At a charge of +1, with three unpaired electrons and 87% of the atoms' spin on one Mn, it has 5 S at 2.21 to 2.40 Å, where Sb had 5 S at 2.47 to 2.84 Å, and lies 0.5 Å off the site. At a charge of 0, with four unpaired electrons and 91% of the atoms' spin on one Mn, it has 5 S at 2.41 to 2.44 Å, where Sb had 5 S at 2.47 to 2.84 Å, and lies 0.4 Å off the site. At a charge of −1, with five unpaired electrons and 96% of the atoms' spin on one Mn, it has 5 S at 2.40 to 2.60 Å, where Sb had 5 S at 2.47 to 2.84 Å, and lies 0.4 Å off the site. At a charge of −3, with five unpaired electrons and 95% of the atoms' spin on one Mn, it has 6 S at 2.45 to 2.67 Å, where Sb had 5 S at 2.47 to 2.84 Å, and one S atom has moved 1.2 Å towards the defect's site.", "Formation energy, not settled: 0.45 eV with the Fermi level in mid-gap (0.43 eV at the valence-band top and −1.21 eV at the conduction-band bottom), under the conditions of growth that favour the defect most, with chemical potentials, counted from the elements at 0 K, of −2.13 eV for Mn and −0.49 eV for Sb, in equilibrium with solid MnS₂ (structure by analogy) and solid MnS from the Materials Project. Where the energy is below zero, the defect would form until it had moved the Fermi level.", "At a charge of 0 the defect can capture an electron from the conduction-band bottom, which frees 1.23 eV. Its luminescence isn't settled, since its levels aren't, so these numbers are only for information. The atoms then move, by 2.6 amu^½ Å in mass-weighted distance, and give 0.49 eV to phonons, so the emission peaks at 0.74 eV. Of that relaxation, 0.14 eV is the correction for the cell's size, mostly for the ions' polarisation beyond it. The motion and its forces are only those within the cell. By the forces that set off that motion, the phonons' mean energy is 28 meV, and so the Huang–Rhys factor is 18. That makes the band 0.27 eV wide at half its height in the cold, and 0.39 eV at 300 K. The two states' parabolas cross 0.28 eV up, which is the classical barrier to capture without light. Any error in HSE06's gap passes into these energies.", "At a charge of +4 and −4 at least one starting structure didn't settle, or moved atoms too far out for this cell, and is left out. Where Mn has a partly filled d or f shell, its levels are less sure, since r²SCAN misplaces such a shell. At a charge of +4 a state with two unpaired electrons lay lowest in PBEsol, but had some of its charge in a band. So the one that was kept, with no unpaired electrons, may be an excited state, and that charge more stable than it seems. At a charge of +2 a state with two unpaired electrons lay lowest in PBEsol, but had some of its charge in a band. So the one that was kept, with no unpaired electrons, may be an excited state, and that charge more stable than it seems.", "These further numbers aren't settled. Another state at a charge of +4 isn't counted, since a rearrangement reached the far half of the cell. If it is counted, then by r²SCAN+rVV10's own states, at +4, +2, +1, 0, −1, −2, −3 and −4, (−2/−3) lies 0.57 eV inside the valence band, and the uncounted state at a charge of +4 misses being stable by 0.06 eV. A carrier in a wide orbital is counted from its band edge there, and moves with it from r²SCAN to HSE06. The energy of so spread an electron depends on the cell. At its one k-point, the perfect crystal's lowest empty level lies 0.31 eV above the conduction-band bottom.", "The chemical potentials rest on energies at 0 K in r²SCAN+rVV10, by our DFT code, of the elements, the host and any competing phases, each relaxed within its symmetry and searched for lower magnetic states in small cells. Those phases were picked from lists of known and predicted crystals by earlier calculations and learned potentials' estimates, so one may have been missed. Unmeasured cells that seem to be only the host with a little of the guest weren't counted."], "on HSE06": ["The defect's levels aren't settled, since at a charge of +4 a rearrangement reached the far half of the cell. Started from the same rearrangement, the perfect supercell gains nothing that matters in PBEsol, so the rearrangement is the defect's own, and reaches too far for this cell. The study goes on without counting those runs of the defect, so none of the numbers below is settled.", "Our DFT code then relaxed the perfect cell and 13 of the defect's structures in HSE06, on the same lattice but without dispersion forces. The perfect cell's atoms moved by up to 0.03 Å, which gained 0.14 eV, and the defect's structures were given the same moves beforehand. The valence-band top and the gap of 1.84 eV are HSE06's by our DFT code for the crystal's own cell, whose atoms were relaxed likewise, but on a k-mesh and with its symmetry kept. That widened the gap by 0.01 eV.", "At each structure's end our DFT code searched for a lower electronic state, with the net spin free. The atoms were held in that search, so it can miss a state that is lower only once they have moved. At a charge of +2 it found a state 1.24 eV lower, with a net moment of 2.0 μB, which isn't counted, since a carrier is in a band or a wide orbital there, which gains too much by exchange with itself in so small a cell. At a charge of −4 it found a state 2.03 eV lower, with a net moment of 4.0 μB, which isn't counted, since a carrier is in a band or a wide orbital there, which gains too much by exchange with itself in so small a cell.", "As the Fermi level rises through the gap, the defect's charge goes from 0 to −1, then −3. (0/−1) lies 0.22 eV above the valence-band top and 1.62 eV below the conduction-band bottom. (−1/−3) isn't settled: at a charge of −2, a further hole may well be held like the one before it, but this method can't show by how much. Whatever that state's energy, the charges −1 and −3 cross 1.49 eV above the valence-band top and 0.35 eV below the conduction-band bottom. The charge of −1 may not be stable at all, since the state at a charge of −2 may lie lower.", "Counting from the valence-band top, the study from r²SCAN+rVV10's energies, in HSE06's gap of 1.83 eV on r²SCAN's structure, has (+1/0) at 0.33 eV; (0/−1) at 0.60 eV; (−1/−3) unsettled at 1.45 eV.", "At a charge of 0, with four unpaired electrons and 89% of the atoms' spin on one Mn, it has 5 S at 2.40 to 2.43 Å, where Sb had 5 S at 2.43 to 2.83 Å, and lies 0.4 Å off the site. At a charge of −1, with five unpaired electrons and 91% of the atoms' spin on one Mn, it has 5 S at 2.45 to 2.62 Å, where Sb had 5 S at 2.43 to 2.83 Å, and lies 0.4 Å off the site. At a charge of −3, with five unpaired electrons and 90% of the atoms' spin on one Mn, it has 6 S at 2.44 to 2.71 Å, where Sb had 5 S at 2.43 to 2.83 Å, and one S atom has moved 1.2 Å towards the defect's site.", "In HSE06 some of the charge is in a band at a charge of +4 and −2, so those are left out.", "The defect's own relaxation in HSE06 gained 0.04 eV at +2, 0.04 eV at +1, 0.02 eV at 0, 0.05 eV at −1, 0.09 eV at −3 and 0.16 eV at −4.", "At a charge of 0 the defect can capture an electron from the conduction-band bottom, which frees 1.62 eV. Its luminescence isn't settled, since its levels aren't, so these numbers are only for information. The atoms then move, by 3.3 amu^½ Å in mass-weighted distance, and give 0.61 eV to phonons, so the emission peaks at 1.00 eV. Of that relaxation, 0.15 eV is the correction for the cell's size, mostly for the ions' polarisation beyond it. The motion and its forces are only those within the cell. By the forces that set off that motion, the phonons' mean energy is 30 meV, and so the Huang–Rhys factor is 21. That makes the band 0.32 eV wide at half its height in the cold, and 0.44 eV at 300 K. The two states' parabolas cross 0.41 eV up, which is the classical barrier to capture without light. Any error in HSE06's gap passes into these energies.", "At a charge of +4 and −4 at least one starting structure didn't settle, or moved atoms too far out for this cell, and is left out. Where Mn has a partly filled d or f shell, its levels are less sure, since its starting structures and spins come from semilocal functionals, and a hybrid too can misplace such a shell.", "These further numbers aren't settled. States at a charge of +4 and −4 aren't counted, since a carrier is held only weakly or loosely, and a distortion that wasn't calculated might trap it. A state at a charge of −2 isn't counted, since some of the charge is in a band. A state at a charge of +4 isn't counted, since a rearrangement reached the far half of the cell before the hybrid's own relaxation. If they are counted, then by HSE06's own states, at +4, +2, +1, 0, −1, −2, −3 and −4, (+4/0) lies 0.14 eV above the valence-band top, the metastable (−2/−3) lies 0.81 eV below the conduction-band bottom, the uncounted state at a charge of +4 misses being stable by 1.56 eV and the uncounted state at a charge of −4 misses being stable by 0.08 eV. The energy of so spread an electron depends on the cell. At its one k-point, the perfect crystal's lowest empty level lies 0.36 eV above the conduction-band bottom, and the electron gains up to 0.09 eV by exchange with itself. The energy of so spread a hole depends on the cell. At its one k-point, the perfect crystal's highest filled level lies 0.21 eV below the valence-band top, and the hole gains up to 0.09 eV by exchange with itself."], "on DD-RSH-CAM": ["The defect's levels aren't settled, since at a charge of +4 a rearrangement reached the far half of the cell. Started from the same rearrangement, the perfect supercell gains nothing that matters in PBEsol, so the rearrangement is the defect's own, and reaches too far for this cell. The study goes on without counting those runs of the defect, so none of the numbers below is settled.", "Our DFT code then relaxed the perfect cell and 15 of the defect's structures in DD-RSH-CAM, on the same lattice but without dispersion forces. The perfect cell's atoms moved by up to 0.03 Å, which gained 0.10 eV, and the defect's structures were given the same moves beforehand. The valence-band top and the gap of 1.81 eV are DD-RSH-CAM's by our DFT code for the crystal's own cell, whose atoms were relaxed likewise, but on a k-mesh and with its symmetry kept. That widened the gap by 0.01 eV. DD-RSH-CAM's share of exact exchange falls from 100% at short range to 9% at long range, which is the inverse of the crystal's electronic permittivity, and is half way between at 0.4 Å.", "At each structure's end our DFT code searched for a lower electronic state, with the net spin free. The atoms were held in that search, so it can miss a state that is lower only once they have moved. At a charge of −4 it found a state 4.41 eV lower, with a net moment of 4.0 μB, which isn't counted, since a carrier is in a band or a wide orbital there, which gains too much by exchange with itself in so small a cell.", "At a charge of +1 the defect was also relaxed from the structure and spin that it has in HSE06, which gave no clearly lower state that it holds tightly. At a charge of 0 the defect was also relaxed from the structure and spin that it has in HSE06, which gave no clearly lower state that it holds tightly.", "As the Fermi level rises through the gap, the defect's charge goes from +1 to −1, then −3. (+1/−1) isn't settled: at a charge of 0, a further hole may well be held like the one before it, but this method can't show by how much. The charge of +1 may not be stable at all, since the state at a charge of 0 may lie lower. (−1/−3) isn't settled: at a charge of −2, a further hole may well be held like the one before it, but this method can't show by how much. Whatever that state's energy, the charges −1 and −3 cross 1.47 eV above the valence-band top and 0.34 eV below the conduction-band bottom. The charge of −1 may not be stable at all, since the state at a charge of −2 may lie lower.", "Counting from the valence-band top, the study from r²SCAN+rVV10's energies, in HSE06's gap of 1.8 eV, has (+1/0) at 0.33 eV; (0/−1) at 0.60 eV; (−1/−3) unsettled at 1.45 eV. That puts (+1/0) 1.49 eV and (0/−1) 1.23 eV below HSE06's conduction-band bottom.", "At a charge of +1, with three unpaired electrons and 71% of the atoms' spin on one Mn, it has 5 S at 2.54 to 2.63 Å, where Sb had 5 S at 2.44 to 2.83 Å, and lies 0.3 Å off the site. At a charge of −1, with five unpaired electrons and 94% of the atoms' spin on one Mn, it has 5 S at 2.49 to 2.63 Å, where Sb had 5 S at 2.44 to 2.83 Å, and lies 0.3 Å off the site. At a charge of −3, with five unpaired electrons and 93% of the atoms' spin on one Mn, it has 6 S at 2.48 to 2.71 Å, where Sb had 5 S at 2.44 to 2.83 Å, and one S atom has moved 1.2 Å towards the defect's site.", "In DD-RSH-CAM some of the charge is in a band at a charge of +4, +2, 0 and −2, so those are left out.", "The defect's own relaxation in DD-RSH-CAM gained 0.72 eV at +1, 0.10 eV at −1, 0.09 eV at −3 and 0.37 eV at −4. At a charge of +1 a carrier has a wide orbital, which in so small a cell gains up to 0.15 eV too much by exchange with itself, so it may be bound that much less.", "At a charge of +4 and −4 at least one starting structure didn't settle, or moved atoms too far out for this cell, and is left out. Where Mn has a partly filled d or f shell, its levels are less sure, since its starting structures and spins come from semilocal functionals, and a hybrid too can misplace such a shell.", "These further numbers aren't settled. States at a charge of +4, 0 and −2 aren't counted, since some of the charge is in a band. A state at a charge of +4 isn't counted, since a rearrangement reached the far half of the cell before the hybrid's own relaxation. A state at a charge of +2 isn't counted, since our DFT code's search led to an electronic state 4.03 eV lower, for which there is no sound result. If they are counted, then by DD-RSH-CAM's own states, at +4, +2, +1, 0, −1, −2, −3 and −4, the metastable (0/−1) lies 0.03 eV above the valence-band top, (+4/−1) lies 0.08 eV above the valence-band top, the metastable (−2/−3) lies 0.77 eV below the conduction-band bottom, the uncounted state at a charge of +4 misses being stable by 2.93 eV and the uncounted state at a charge of +2 misses being stable by 3.66 eV. The energy of so spread an electron depends on the cell. At its one k-point, the perfect crystal's lowest empty level lies 0.36 eV above the conduction-band bottom, and the electron gains up to 0.15 eV by exchange with itself. The energy of so spread a hole depends on the cell. At its one k-point, the perfect crystal's highest filled level lies 0.22 eV below the valence-band top, and the hole gains up to 0.15 eV by exchange with itself."]}, "run_times": ["HSE06 single point, with a search for lower states, in our DFT code, 2 runs (60 atoms): 409 to 725 s each on 8 vCPUs (Intel Xeon).", "HSE06 relaxation, with a search for lower states, in our DFT code, 14 runs (60 atoms): 423 to 6,197 s each on 8 vCPUs (AMD EPYC, Intel Xeon).", "HSE06 band edges of the host in our DFT code, 2 runs (20 atoms): 41 to 46 s each on 16 vCPUs (AMD EPYC).", "HSE06 relaxation of the host's own cell in our DFT code (20 atoms): 162 s on 8 vCPUs (Intel Xeon).", "DD-RSH-CAM single point, with a search for lower states, in our DFT code (60 atoms): 681 s on 8 vCPUs (Intel Xeon).", "DD-RSH-CAM relaxation, with a search for lower states, in our DFT code, 16 runs (60 atoms): 344 to 10,403 s each on 8 vCPUs (AMD EPYC, Intel Xeon).", "DD-RSH-CAM band edges of the host in our DFT code, 2 runs (20 atoms): 74 to 147 s each on 16 vCPUs (Intel Xeon).", "DD-RSH-CAM relaxation of the host's own cell in our DFT code (20 atoms): 129 s on 8 vCPUs (AMD EPYC)."]}